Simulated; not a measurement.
{"formula": "Ba2MnSe3", "space_group": "Pnma", "property": "magnetic ground state among collinear orders", "method": {"name": "r²SCAN+rVV10", "program": "dft", "known_error": "On insulators without a U in our tests, it told rightly whether a magnet has a net moment or is an antiferromagnet in 124 of 135, missed measured ordered moments by 0.4 μB on average, and gave an order to 9 of 22 that really have none. Its competing phases and elements may have used one too. Put on one zero, their energies agreed within 0.13 meV per atom in nine of ten, but about one magnetic run in fifty ended in another state."}, "notes": ["The moments are spins alone, and a site's is that within a sphere whose radius is about 0.4 of its atom's shortest bond.", "A label such as Se2 counts that element's sites, in the structure's order.", "Without a U, the gap in r²SCAN+rVV10 of a compound with moments on an open d shell can be several times too narrow."], "caution": "Some of these results are doubtful; see the notes after them.", "structure": {"cell": {"a": 9.117, "b": 4.46, "c": 17.721}, "sites": [["Ba", "4c", 0.0813, 0.25, 0.2129], ["Ba", "4c", 0.2436, 0.25, 0.9568], ["Mn", "4c", 0.1278, 0.25, 0.6336], ["Se", "4c", -0.0016, 0.25, 0.3996], ["Se", "4c", 0.1827, 0.25, 0.7731], ["Se", "4c", 0.3757, 0.25, 0.572]], "relaxed_in": "r²SCAN+rVV10", "starting_structure": "a measured one from the Crystallography Open Database"}, "values": {"magnetic_order": "antiferromagnetic", "kind_of_order_is_decided_in_this_method": true, "net_moment_μB_per_formula_unit": 0.0, "site_moments_μB": {"Mn": [4.2, -4.2], "Se2": [0.03, -0.03], "Se3": [0.03, -0.03]}, "list_of_orders": [{"order": "the ground state's order (spins opposed in all of the Mn–Mn pairs at 4.47 Å, half at 5.74 Å and none at 6.15 Å)", "energy_meV_per_magnetic_atom": -38}, {"order": "spins opposed in all of the Mn–Mn pairs at 4.47 Å, half at 5.74 Å and half at 6.15 Å", "energy_meV_per_magnetic_atom": -37}, {"order": "spins opposed in all of the Mn–Mn pairs at 4.47 Å, half at 5.74 Å and all at 6.15 Å", "energy_meV_per_magnetic_atom": -37}, {"order": "spins opposed in none of the Mn–Mn pairs at 4.47 Å, all at 5.74 Å and all at 6.15 Å", "energy_meV_per_magnetic_atom": -10.4}, {"order": "parallel spins", "energy_meV_per_magnetic_atom": 0}]}, "ground_state": {"method": "r²SCAN+rVV10", "program": "dft", "energy_above_hull_meV_per_atom": 0}, "notes_on_the_results": {"notes": ["By their coarse meshes of k-points, the list's energies can be several meV off.", "Spins are opposed in all of the Mn–Mn pairs at 4.46 Å and in half at 5.73 Å. The spins form (010) layers 2.2 Å apart, two up and two down.", "This is the lowest state found from ten collinear starts. The list's distances and energies, per Mn, are from rougher runs with fewer k-points, on the structure relaxed from parallel spins. With the two compared states relaxed and with the full k-points, this state lies 39 meV per Mn below parallel spins. The list leaves out further states, from −7.9 up."]}}